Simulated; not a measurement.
{"material": "amorphous SiO₂/largely crystalline HfO₂ with an oxide layer of 50% Ac and 50% Hg", "family": "dipole layers between amorphous silica and largely crystalline hafnia", "design": {"dopant": "Hg", "codopant": "Ac", "share": 50}, "added_cations_1e14_per_cm2": {"Ac": 3.63, "Hg": 3.63}, "method": "Learned potentials made this structure. NEP89 quenched the two films, and PET-MAD relaxed them, and then, with every mass set to 25 u, melted the middle of the stack at 5000 K, held it at 3200 K for 4.5 ps, cooled it to 1400 K in 9 ps and then to 100 K, and relaxed it. r²SCAN at 500 eV (PAW, Γ point, dipole correction) then relaxed it for up to 12 steps, towards 0.12 eV/Å. Atoms tagged 0 stayed where the potentials put them, and those tagged 2 moved as one body. The undoped stacks' and crystalline oxides' values were calculated beforehand in the DFT code, with the same PAW files. A threshold shift is the vacuum step of a blank, which is the same stack with a layer of HfO₂, less this stack's.", "check_against_measurements": "This method missed its check: for six elements, differences between mean shifts were 0.32 V off, where 0.25 was allowed and predicting no change gives 0.44. That supports a large change's direction, and not its size. The other quantities are unchecked. No measured shift was compared for Ac. No measured shift was compared for Hg.", "limits": "There is no silicon channel, gate metal or fixed charge, and the layer was put at the interface by hand. The potentials have no explicit long-range electrostatics. PET-MAD's energies favour large dipoles more than r²SCAN's do, so it probably exaggerates differences between layers. The slab's free faces can set its gap. The melt's height is fixed by an assumed volume for each oxide, which the added thickness mostly repeats.", "note": "This is one small glass. Its step scatters from glass to glass by 0.6 to 1.2 V, depending on the layer, so only the mean of many is a prediction. A state's shares are as the DFT code divides it among the atoms, and another division would give other shares.", "zero_of_the_shifts": "The blank only adds HfO₂ to HfO₂, which should shift nothing, yet its vacuum step lies 0.26 ± 0.05 V from that of the stack with no layer, for an unknown cause. So the zero of these shifts is unsure by about that much, and those from the blank were mostly more negative than the measured ones.", "r2SCAN": {"vacuum_step_hafnia_less_silica_eV": -1.875, "slab_gap_eV": 0.917, "highest_filled_state_shares": {"O": 0.91, "Si": 0.04, "Hf": 0.0, "Hg": 0.04, "Ac": 0.01}, "lowest_empty_state_shares": {"O": 0.69, "Si": 0.0, "Hf": 0.03, "Hg": 0.27, "Ac": 0.01}, "threshold_shift_V": 0.185, "largest_force_left_eV_per_angstrom": 1.253, "dopants": {"Ac": {"effective_coordination_number": 5.79, "oxygen_bond_angstrom": 2.554, "share_of_its_oxygens_on_Si": 0.29, "share_of_its_oxygens_on_Hf": 0.57}, "Hg": {"effective_coordination_number": 2.33, "oxygen_bond_angstrom": 2.136, "share_of_its_oxygens_on_Si": 0.25, "share_of_its_oxygens_on_Hf": 0.38}}, "Si_O_Si_bridges": 46, "oxygens_on_one_Si": 5, "O_O_bonds": 0}, "structure_from_the_learned_potentials": {"cell_angstrom": [10.5, 10.5, 29.0], "elements": "O O O O O O O O O Si O O Si Si O Si Si Si O O O O O O O Si O O O O O Si O O O O O O O O O O Si Si Si O Si O O O Si O O O Si Si O O Si Si Si O Si O Si Si O O Si O Si Si O Hf O O O O O O O Hf Hf O O O Hf Hf O Hf O O O Hf Hf O Hf O O O Hf O O O O O O Hf O O O O Hf O O Hf O Hf Hf O O O O Hf O Hf O O O O O Hf O Hf Hf O Hf Hf O Hf O Hf O O Hg O O Ac Hg O O Ac O O O Ac O O Hg O Hg Ac", "tags": "100100010010101110101101110110001101111000110010000000101110111110110000222121121221112121122211111112121211212221111122122112111222221221222122111111111111111111", "positions_angstrom": [[3.726, 2.052, 10.048], [7.977, 2.748, 6.727], [0.426, 9.484, 7.309], [4.581, 3.024, 12.762], [2.584, 2.646, 5.599], [4.185, 0.449, 6.061], [9.515, 9.741, 5.123], [1.892, 5.862, 9.874], [2.039, 4.202, 7.626], [7.746, 1.691, 7.922], [8.237, 8.131, 11.718], [6.371, 1.012, 7.466], [2.381, 1.383, 9.396], [0.568, 9.525, 5.683], [10.305, 3.828, 11.637], [5.323, 5.373, 9.621], [1.085, 7.469, 12.618], [9.56, 9.828, 8.097], [4.099, 8.632, 10.256], [1.297, 8.131, 5.186], [8.65, 6.224, 9.896], [1.152, 2.27, 10.006], [8.597, 4.931, 5.486], [6.695, 9.371, 10.005], [7.698, 2.153, 9.472], [2.761, 5.563, 11.253], [0.085, 3.268, 6.098], [8.298, 5.473, 12.358], [9.244, 3.776, 14.128], [8.351, 9.051, 7.342], [9.152, 0.88, 7.927], [5.559, 10.349, 6.719], [4.339, 5.881, 11.138], [10.465, 6.826, 11.639], [2.138, 6.81, 7.361], [1.298, 1.901, 12.706], [9.426, 9.366, 9.649], [7.918, 2.878, 12.049], [2.272, 6.332, 12.617], [9.245, 4.48, 8.069], [2.243, 1.184, 7.752], [7.773, 6.522, 7.437], [8.913, 6.66, 11.397], [3.022, 9.494, 11.136], [9.147, 3.828, 6.561], [1.614, 5.299, 5.303], [4.751, 2.673, 11.191], [8.038, 7.598, 5.1], [1.598, 0.23, 5.35], [6.657, 4.666, 8.696], [1.607, 3.85, 6.107], [4.051, 5.562, 8.619], [10.165, 6.702, 6.466], [6.602, 9.758, 5.579], [7.468, 1.749, 10.997], [1.216, 6.734, 6.026], [2.432, 3.996, 11.528], [3.852, 10.198, 12.312], [5.445, 8.506, 9.367], [2.69, 1.112, 6.182], [9.014, 3.963, 12.582], [4.505, 0.906, 15.063], [8.159, 9.382, 10.668], [5.944, 6.968, 9.485], [1.181, 2.958, 11.501], [8.066, 5.465, 8.617], [5.463, 3.926, 10.498], [8.173, 0.322, 11.469], [8.619, 6.443, 6.064], [5.19, 9.317, 7.95], [2.451, 5.576, 8.374], [8.099, 9.102, 5.73], [5.422, 3.979, 22.083], [3.952, 7.479, 23.47], [2.656, 2.232, 23.845], [4.323, 4.712, 18.846], [5.098, 9.229, 23.896], [6.7, 5.821, 20.232], [1.787, 8.703, 11.842], [7.951, 3.98, 21.893], [6.681, 0.196, 18.149], [6.538, 5.729, 22.374], [1.288, 2.232, 22.37], [1.514, 3.978, 18.184], [9.374, 7.591, 18.1], [1.341, 7.468, 18.298], [1.289, 9.231, 22.368], [0.174, 5.731, 18.474], [10.35, 2.229, 23.897], [2.894, 0.456, 19.636], [6.712, 7.566, 18.038], [2.657, 9.234, 23.843], [2.655, 5.735, 23.844], [3.952, 0.479, 23.473], [7.846, 4.13, 19.751], [1.476, 2.175, 20.221], [2.818, 3.828, 19.734], [6.901, 2.779, 15.638], [9.25, 5.803, 19.901], [3.992, 9.23, 20.161], [5.347, 9.104, 18.656], [2.702, 7.481, 21.886], [1.463, 9.221, 20.189], [5.097, 5.728, 23.896], [9.564, 3.465, 19.106], [7.906, 5.732, 23.849], [7.048, 2.255, 20.188], [8.43, 4.036, 15.959], [0.172, 3.982, 22.084], [6.669, 9.17, 20.254], [0.173, 7.481, 22.083], [10.35, 9.231, 23.896], [9.203, 7.48, 23.476], [7.087, 4.399, 17.867], [1.474, 0.474, 18.197], [5.519, 5.824, 17.76], [9.142, 9.178, 20.031], [0.066, 9.301, 18.568], [3.951, 3.978, 23.474], [7.952, 0.481, 21.891], [9.484, 0.697, 18.648], [7.908, 2.233, 23.85], [7.953, 7.48, 21.891], [0.335, 2.222, 18.255], [1.765, 5.724, 20.206], [6.539, 2.231, 22.376], [4.188, 7.38, 18.376], [3.931, 2.15, 19.39], [4.058, 10.431, 17.928], [2.702, 0.481, 21.887], [5.424, 0.481, 22.083], [9.204, 0.479, 23.474], [0.173, 0.481, 22.079], [1.287, 5.732, 22.37], [2.726, 7.573, 19.757], [5.098, 2.23, 23.9], [6.54, 9.23, 22.373], [7.878, 0.383, 19.746], [5.426, 7.48, 22.082], [9.202, 3.98, 23.477], [7.907, 9.233, 23.848], [8.048, 7.456, 19.678], [2.699, 3.981, 21.889], [10.349, 5.731, 23.898], [2.936, 1.512, 13.867], [0.4, 7.759, 14.029], [9.861, 2.425, 16.48], [5.682, 5.251, 13.762], [4.046, 8.043, 14.993], [7.796, 9.759, 14.966], [2.272, 10.408, 10.024], [5.932, 10.28, 13.453], [10.441, 9.414, 16.522], [4.827, 5.53, 15.969], [5.741, 7.763, 13.837], [8.95, 7.631, 15.536], [9.862, 5.355, 16.742], [5.905, 1.444, 11.275], [8.858, 0.81, 15.692], [7.55, 5.671, 15.204], [1.858, 8.902, 15.874], [5.246, 1.951, 17.12]]}, "structure_after_r2SCAN": {"cell_angstrom": [10.5, 10.5, 29.0], "elements": "O O O O O O O O O Si O O Si Si O Si Si Si O O O O O O O Si O O O O O Si O O O O O O O O O O Si Si Si O Si O O O Si O O O Si Si O O Si Si Si O Si O Si Si O O Si O Si Si O Hf O O O O O O O Hf Hf O O O Hf Hf O Hf O O O Hf Hf O Hf O O O Hf O O O O O O Hf O O O O Hf O O Hf O Hf Hf O O O O Hf O Hf O O O O O Hf O Hf Hf O Hf Hf O Hf O Hf O O Hg O O Ac Hg O O Ac O O O Ac O O Hg O Hg Ac", "tags": "100100010010101110101101110110001101111000110010000000101110111110110000222121121221112121122211111112121211212221111122122112111222221221222122111111111111111111", "positions_angstrom": [[3.675, 2.074, 9.969], [7.977, 2.748, 6.727], [0.426, 9.484, 7.309], [4.526, 2.88, 12.677], [2.584, 2.646, 5.599], [4.185, 0.449, 6.061], [9.515, 9.741, 5.123], [1.875, 5.856, 9.861], [2.039, 4.202, 7.626], [7.746, 1.691, 7.922], [8.259, 8.191, 11.734], [6.371, 1.012, 7.466], [2.317, 1.384, 9.368], [0.568, 9.525, 5.683], [10.192, 3.868, 11.491], [5.338, 5.378, 9.574], [1.005, 7.456, 12.543], [9.56, 9.828, 8.097], [4.053, 8.663, 10.244], [1.297, 8.131, 5.186], [8.556, 6.25, 9.901], [1.091, 2.293, 9.941], [8.597, 4.931, 5.486], [6.666, 9.381, 10.047], [7.73, 2.218, 9.448], [2.682, 5.548, 11.256], [0.085, 3.268, 6.098], [8.345, 5.584, 12.397], [9.261, 3.713, 14.016], [8.351, 9.051, 7.342], [9.152, 0.88, 7.927], [5.559, 10.349, 6.719], [4.253, 5.9, 11.2], [10.489, 6.888, 11.409], [2.138, 6.81, 7.361], [1.095, 1.913, 12.626], [9.406, 9.384, 9.658], [7.774, 2.995, 12.007], [2.152, 6.293, 12.624], [9.245, 4.48, 8.069], [2.243, 1.184, 7.752], [7.773, 6.522, 7.437], [8.919, 6.73, 11.352], [2.973, 9.524, 11.119], [9.147, 3.828, 6.561], [1.614, 5.299, 5.303], [4.711, 2.649, 11.093], [8.038, 7.598, 5.1], [1.598, 0.23, 5.35], [6.657, 4.666, 8.696], [1.607, 3.85, 6.107], [4.051, 5.562, 8.619], [10.165, 6.702, 6.466], [6.602, 9.758, 5.579], [7.458, 1.808, 10.952], [1.216, 6.734, 6.026], [2.341, 3.984, 11.532], [3.79, 10.29, 12.257], [5.415, 8.53, 9.38], [2.69, 1.112, 6.182], [8.958, 4.008, 12.505], [4.291, 1.132, 15.014], [8.145, 9.439, 10.673], [5.9, 6.982, 9.529], [1.066, 2.979, 11.425], [8.066, 5.465, 8.617], [5.407, 3.983, 10.524], [8.166, 0.393, 11.462], [8.619, 6.443, 6.064], [5.19, 9.317, 7.95], [2.451, 5.576, 8.374], [8.099, 9.102, 5.73], [5.188, 3.782, 21.636], [3.719, 7.283, 23.023], [2.423, 2.036, 23.398], [4.118, 4.38, 18.262], [4.865, 9.032, 23.448], [6.506, 5.604, 19.752], [1.802, 8.714, 11.908], [7.718, 3.784, 21.446], [6.537, -0.068, 17.763], [6.305, 5.532, 21.926], [1.054, 2.035, 21.923], [1.303, 3.811, 17.77], [9.19, 7.426, 17.656], [1.149, 7.353, 17.829], [1.056, 9.034, 21.921], [0.007, 5.585, 17.996], [10.116, 2.032, 23.45], [2.698, 0.231, 19.239], [6.532, 7.342, 17.569], [2.424, 9.037, 23.396], [2.422, 5.538, 23.397], [3.718, 0.282, 23.026], [7.647, 3.953, 19.287], [1.202, 2.031, 19.768], [2.628, 3.662, 19.308], [7.335, 1.94, 15.411], [9.072, 5.586, 19.438], [3.783, 9.014, 19.749], [5.154, 8.89, 18.234], [2.469, 7.284, 21.438], [1.238, 9.045, 19.756], [4.863, 5.532, 23.448], [9.191, 3.408, 18.104], [7.673, 5.535, 23.402], [6.87, 2.064, 19.695], [8.428, 3.802, 15.825], [-0.062, 3.785, 21.636], [6.468, 8.927, 19.82], [-0.06, 7.285, 21.635], [10.117, 9.034, 23.448], [8.969, 7.284, 23.028], [6.748, 4.056, 17.435], [1.285, 0.242, 17.759], [5.288, 5.629, 17.238], [8.956, 8.979, 19.594], [-0.146, 9.122, 18.15], [3.717, 3.782, 23.026], [7.719, 0.284, 21.444], [9.32, 0.588, 18.332], [7.675, 2.036, 23.403], [7.72, 7.283, 21.444], [0.215, 2.029, 17.854], [1.555, 5.552, 19.735], [6.306, 2.034, 21.928], [4.015, 7.129, 18.029], [3.711, 1.954, 19.178], [3.916, 10.315, 17.622], [2.468, 0.284, 21.44], [5.19, 0.284, 21.636], [8.971, 0.282, 23.027], [-0.06, 0.284, 21.632], [1.054, 5.536, 21.922], [2.514, 7.397, 19.322], [4.865, 2.033, 23.453], [6.306, 9.034, 21.926], [7.688, 0.169, 19.341], [5.192, 7.283, 21.635], [8.968, 3.783, 23.03], [7.674, 9.036, 23.401], [7.842, 7.254, 19.231], [2.466, 3.784, 21.442], [10.116, 5.534, 23.451], [2.672, 1.598, 13.849], [0.139, 7.687, 13.875], [10.009, 2.053, 15.956], [5.397, 5.275, 13.286], [3.991, 8.131, 14.808], [7.466, 9.629, 15.022], [2.18, 10.427, 10.036], [5.783, 10.607, 13.407], [10.039, 9.474, 16.043], [4.48, 5.501, 15.522], [5.828, 7.855, 13.868], [8.465, 7.352, 15.153], [9.769, 5.29, 16.213], [5.89, 1.449, 11.115], [8.75, 0.517, 15.583], [7.2, 5.185, 15.085], [1.651, 9.049, 15.335], [5.156, 1.896, 17.066]]}, "run_times": ["melt and quench of 2 cells with the learned potential PET-MAD, 64 runs (162 atoms): 2,187 to 12,971 s each on 4 vCPUs (AMD EPYC, Intel Xeon).", "r²SCAN relaxation, 117 runs (162 atoms): 395 to 4,771 s each on 16 vCPUs (AMD EPYC, Intel Xeon).", "HSE06 single point (162 atoms): 1,364 s on 16 vCPUs (AMD EPYC)."]}